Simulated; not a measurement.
{"material": "amorphous SiO₂/largely crystalline HfO₂ with an oxide layer of Ti, at 3.6×10¹⁴ cations/cm²", "family": "thinner and thicker dipole layers between amorphous silica and largely crystalline hafnia", "design": {"dopant": "Ti", "codopant": null, "share": 50, "cations": 4}, "added_cations_1e14_per_cm2": {"Ti": 3.63}, "method": "Learned potentials made this structure. NEP89 quenched the two films, and PET-MAD relaxed them, and then, with every mass set to 25 u, melted the middle of the stack at 5000 K, held it at 3200 K for 4.5 ps, cooled it to 1400 K in 9 ps and then to 100 K, and relaxed it. r²SCAN at 500 eV (PAW, Γ point, dipole correction) then relaxed it for up to 12 steps, towards 0.12 eV/Å. Atoms tagged 0 stayed where the potentials put them, and those tagged 2 moved as one body. The undoped stacks' and crystalline oxides' values were calculated beforehand in the DFT code, with the same PAW files. A threshold shift is the vacuum step of a blank, which is the same stack with a layer of HfO₂, less this stack's. The blank's layer has as many cations as this one. What HSE06 adds to the blank is taken from a blank with eight. No cell was tested for whether bonds still join the silica to the hafnia.", "check_against_measurements": "At this dose the method failed its check. With La, Al and Y, mean shifts from the blank were 0.165 V off, where predicting no shift gives 0.166, though the three came out in the measured order. From the stack with no layer, which wasn't the check's zero, they were 0.05 V off. The measured values were interpolated or scaled from other doses, and the other elements and quantities are unchecked at this one. Measured with Ti alone, in other stacks: about +0.25 V for 1 nm of its oxide (Maeng et al., Applied Physics Letters 96, 082905, 2010).", "limits": "There is no silicon channel, gate metal or fixed charge, and the layer was put at the interface by hand. The potentials have no explicit long-range electrostatics. PET-MAD's energies favour large dipoles more than r²SCAN's do, so it probably exaggerates differences between layers. The slab's free faces can set its gap. The melt's height is fixed by an assumed volume for each oxide, which the added thickness mostly repeats.", "note": "This is one small glass. Its step scatters from glass to glass by 0.6 to 1.2 V, depending on the layer, so only the mean of many is a prediction. A state's shares are as the DFT code divides it among the atoms, and another division would give other shares.", "zero_of_the_shifts": "The blank only adds HfO₂ to HfO₂, which should shift nothing, yet its vacuum step lies 0.21 ± 0.05 V from that of the stack with no layer, for an unknown cause. So the zero of these shifts is unsure by about that much, and those from the blank were mostly more negative than the measured ones. This layer's mean shift is negative from the blank and positive from the stack with no layer, so the calculation doesn't show which way it moves a threshold.", "threshold_shift_of_all_cells_V": {"mean": -0.083, "standard_error": 0.065, "cells": 126, "mean_from_the_stack_with_no_layer": 0.122}, "r2SCAN": {"vacuum_step_hafnia_less_silica_eV": -1.227, "slab_gap_eV": 3.204, "highest_filled_state_shares": {"O": 0.95, "Si": 0.0, "Hf": 0.04, "Ti": 0.0}, "lowest_empty_state_shares": {"O": 0.19, "Si": 0.0, "Hf": 0.03, "Ti": 0.78}, "threshold_shift_V": -0.316, "largest_force_left_eV_per_angstrom": 0.092, "dopants": {"Ti": {"effective_coordination_number": 4.31, "oxygen_bond_angstrom": 1.876, "share_of_its_oxygens_on_Si": 0.29, "share_of_its_oxygens_on_Hf": 0.76}}, "Si_O_Si_bridges": 42, "oxygens_on_one_Si": 12, "O_O_bonds": 0}, "structure_from_the_learned_potentials": {"cell_angstrom": [10.5, 10.5, 28.0], "elements": "O Si Si Si O O O Si O O O O O O O Si O O Si Si O O Si O O Si O O Si O Si O Si O Si O O O Si O O O O O Si Si O O O Si O O O O Si O O Si O O O O O Si O Si O Si Si Si O O O O O Hf O Hf O O Hf Hf Hf Hf Hf O O O Hf O O O O Hf O Hf O O O O O O O O O O O O O Hf O Hf Hf O Hf Hf O O O O Hf Hf O O O Hf O O Hf O Hf Hf Hf O O O Hf O O O O Hf O O O Ti O O O O O Ti Ti Ti O O", "tags": "111010100110101011000100100011101000011111101111011010101000010100111010111121111111212121222221221212221222122122211111211122211122221122122121111111111111", "positions_angstrom": [[10.315, 9.151, 13.514], [6.91, 9.704, 10.801], [1.721, 5.689, 11.455], [6.634, 8.382, 7.644], [5.008, 9.665, 13.765], [3.826, 2.789, 8.959], [8.393, 10.189, 11.563], [9.465, 2.589, 8.412], [0.504, 2.255, 7.948], [8.798, 0.611, 14.17], [0.678, 6.753, 10.834], [0.215, 10.23, 7.905], [3.041, 8.057, 14.288], [9.564, 5.928, 6.224], [9.281, 2.38, 9.978], [0.152, 10.073, 6.27], [8.389, 5.277, 18.685], [4.701, 3.859, 11.039], [8.408, 1.641, 5.975], [4.251, 2.934, 7.419], [5.741, 6.997, 7.646], [5.696, 0.223, 11.327], [5.97, 5.375, 7.567], [7.142, 5.053, 6.503], [6.075, 6.014, 11.148], [5.689, 0.572, 6.237], [8.088, 7.968, 7.101], [10.138, 7.206, 8.535], [1.799, 0.923, 11.557], [2.899, 6.539, 12.154], [6.086, 4.529, 10.566], [8.391, 1.663, 7.61], [3.3, 3.414, 10.372], [6.766, 9.087, 9.086], [2.854, 0.858, 6.283], [1.548, 0.157, 5.61], [4.211, 0.313, 5.567], [1.294, 0.545, 10.078], [9.821, 6.537, 9.99], [7.834, 6.533, 12.928], [6.489, 8.417, 11.657], [5.344, 2.801, 15.884], [2.456, 2.412, 11.335], [4.683, 4.481, 7.12], [9.508, 10.43, 12.852], [4.614, 0.287, 12.619], [4.583, 1.713, 13.379], [9.554, 3.296, 12.345], [3.076, 2.492, 6.358], [7.048, 6.249, 14.296], [9.494, 4.978, 10.316], [6.43, 4.784, 9.002], [8.484, 7.28, 10.513], [9.149, 4.119, 8.015], [7.251, 7.03, 11.528], [2.651, 0.53, 7.893], [1.837, 2.311, 14.144], [9.586, 7.378, 7.001], [9.504, 0.503, 5.576], [8.792, 3.213, 5.576], [6.974, 1.133, 5.386], [3.042, 0.018, 12.106], [6.045, 9.573, 6.731], [8.894, 3.619, 10.957], [5.433, 1.809, 7.274], [8.686, 4.574, 6.521], [0.362, 0.891, 12.4], [6.596, 3.838, 15.735], [4.6, 8.403, 14.698], [1.196, 0.878, 8.527], [8.124, 6.636, 15.394], [10.424, 8.464, 6.104], [6.415, 5.107, 16.787], [6.683, 0.461, 16.82], [0.419, 0.118, 16.203], [9.067, 1.35, 16.045], [10.274, 1.329, 20.799], [1.416, 6.6, 17.294], [4.624, 7.822, 18.924], [6.853, 7.838, 17.411], [3.252, 4.157, 18.452], [8.632, 6.749, 17.274], [10.429, 9.372, 18.409], [6.875, 3.954, 18.565], [6.774, 5.108, 22.187], [1.51, 5.114, 18.748], [5.025, 9.06, 22.552], [5.144, 2.568, 18.722], [5.025, 7.692, 21.081], [3.28, 5.826, 17.022], [3.269, 3.858, 20.601], [6.773, 6.576, 20.793], [10.277, 3.857, 20.604], [10.273, 5.106, 22.19], [3.271, 1.328, 20.796], [5.106, 6.699, 17.382], [5.021, 3.811, 22.552], [1.526, 9.057, 22.553], [8.835, 0.028, 17.938], [10.272, 6.576, 20.797], [5.145, 10.361, 18.692], [1.526, 3.81, 22.564], [1.523, 0.999, 22.614], [8.523, 1.003, 22.613], [1.699, 2.624, 18.967], [8.52, 6.255, 22.611], [6.78, 3.855, 20.604], [5.024, 1.001, 22.606], [9.828, 2.961, 14.954], [5.024, 2.442, 21.08], [6.781, 9.105, 20.598], [10.181, 3.973, 18.502], [1.523, 7.691, 21.078], [1.522, 6.253, 22.611], [8.524, 7.694, 21.079], [0.948, 8.776, 15.154], [7.743, 3.037, 16.556], [1.186, 4.951, 12.875], [3.579, 4.802, 14.364], [1.448, 7.869, 18.968], [10.274, 10.354, 22.184], [3.295, 9.346, 18.314], [10.183, 8.073, 16.79], [1.152, 6.699, 15.123], [3.275, 6.577, 20.797], [6.776, 10.357, 22.183], [10.276, 9.106, 20.597], [8.488, 2.758, 19.044], [7.069, 9.556, 18.389], [2.81, 2.995, 16.744], [1.523, 2.444, 21.088], [8.526, 2.446, 21.086], [3.273, 10.353, 22.183], [8.529, 3.811, 22.562], [3.425, 0.554, 16.956], [10.239, 5.434, 17.064], [3.272, 5.106, 22.188], [6.777, 1.328, 20.793], [5.048, 5.135, 18.81], [5.025, 6.254, 22.614], [8.527, 9.06, 22.554], [3.61, 2.879, 14.7], [3.273, 9.105, 20.596], [2.164, 8.574, 16.789], [10.447, 2.361, 17.27], [0.342, 3.228, 13.599], [7.295, 3.648, 11.14], [2.286, 4.693, 10.289], [8.732, 8.118, 18.95], [4.624, 8.495, 16.32], [1.586, 0.063, 18.671], [5.132, 1.208, 17.378], [2.536, 6.186, 13.918], [1.646, 1.538, 17.408], [5.621, 7.086, 14.459], [6.728, 4.611, 14.327]]}, "structure_after_r2SCAN": {"cell_angstrom": [10.5, 10.5, 28.0], "elements": "O Si Si Si O O O Si O O O O O O O Si O O Si Si O O Si O O Si O O Si O Si O Si O Si O O O Si O O O O O Si Si O O O Si O O O O Si O O Si O O O O O Si O Si O Si Si Si O O O O O Hf O Hf O O Hf Hf Hf Hf Hf O O O Hf O O O O Hf O Hf O O O O O O O O O O O O O Hf O Hf Hf O Hf Hf O O O O Hf Hf O O O Hf O O Hf O Hf Hf Hf O O O Hf O O O O Hf O O O Ti O O O O O Ti Ti Ti O O", "tags": "111010100110101011000100100011101000011111101111011010101000010100111010111121111111212121222221221212221222122122211111211122211122221122122121111111111111", "positions_angstrom": [[10.555, 9.251, 13.267], [7.008, 9.727, 10.708], [1.746, 5.712, 11.352], [6.634, 8.382, 7.644], [5.345, 9.881, 13.636], [3.826, 2.789, 8.959], [8.514, 10.234, 11.462], [9.465, 2.589, 8.412], [0.504, 2.255, 7.948], [8.963, 0.626, 14.074], [0.587, 6.713, 10.862], [0.215, 10.23, 7.905], [3.653, 8.023, 14.002], [9.564, 5.928, 6.224], [9.288, 2.412, 9.981], [0.152, 10.073, 6.27], [8.893, 5.472, 18.358], [4.662, 4.026, 10.995], [8.408, 1.641, 5.975], [4.251, 2.934, 7.419], [5.741, 6.997, 7.646], [5.822, 0.296, 11.128], [5.97, 5.375, 7.567], [7.142, 5.053, 6.503], [6.217, 6.033, 11.21], [5.689, 0.572, 6.237], [8.088, 7.968, 7.101], [10.138, 7.206, 8.535], [1.935, 0.978, 11.508], [2.947, 6.664, 11.865], [6.12, 4.565, 10.581], [8.391, 1.663, 7.61], [3.303, 3.506, 10.31], [6.766, 9.087, 9.086], [2.854, 0.858, 6.283], [1.548, 0.157, 5.61], [4.211, 0.313, 5.567], [1.344, 0.541, 10.079], [9.767, 6.564, 9.965], [8.179, 6.723, 12.753], [6.557, 8.492, 11.645], [5.789, 2.82, 15.482], [2.49, 2.495, 11.29], [4.683, 4.481, 7.12], [9.634, 10.497, 12.733], [4.821, 0.404, 12.45], [4.825, 1.877, 13.069], [9.663, 3.465, 12.284], [3.076, 2.492, 6.358], [7.513, 6.315, 14.142], [9.275, 5.056, 10.262], [6.43, 4.784, 9.002], [8.463, 7.434, 10.342], [9.149, 4.119, 8.015], [7.348, 7.126, 11.456], [2.651, 0.53, 7.893], [2.174, 2.366, 14.121], [9.586, 7.378, 7.001], [9.504, 0.503, 5.576], [8.792, 3.213, 5.576], [6.974, 1.133, 5.386], [3.201, 0.096, 12.05], [6.045, 9.573, 6.731], [8.862, 3.652, 10.951], [5.433, 1.809, 7.274], [8.686, 4.574, 6.521], [0.506, 1.08, 12.388], [6.987, 3.914, 15.418], [5.089, 8.549, 14.522], [1.196, 0.878, 8.527], [8.673, 6.51, 15.195], [10.424, 8.464, 6.104], [6.707, 5.153, 16.459], [7.268, 0.63, 16.533], [0.741, 0.218, 15.957], [9.367, 1.422, 15.911], [10.834, 1.555, 20.476], [1.97, 6.812, 16.991], [5.254, 8.083, 18.614], [7.421, 8.018, 17.021], [3.818, 4.42, 18.17], [9.194, 6.924, 17.018], [10.974, 9.607, 18.098], [7.4, 4.146, 18.24], [7.334, 5.334, 21.864], [2.084, 5.369, 18.474], [5.585, 9.286, 22.229], [5.658, 2.803, 18.37], [5.586, 7.918, 20.758], [3.83, 6.074, 16.723], [3.83, 4.083, 20.279], [7.334, 6.801, 20.47], [10.837, 4.083, 20.282], [10.834, 5.332, 21.867], [3.832, 1.554, 20.473], [5.668, 6.893, 17.075], [5.581, 4.036, 22.229], [2.087, 9.282, 22.23], [9.318, 0.226, 17.792], [10.833, 6.802, 20.474], [5.664, 10.594, 18.375], [2.086, 4.036, 22.241], [2.083, 1.225, 22.291], [9.084, 1.229, 22.29], [2.201, 2.882, 18.648], [9.08, 6.48, 22.288], [7.341, 4.081, 20.281], [5.585, 1.227, 22.283], [10.139, 2.946, 14.73], [5.584, 2.668, 20.758], [7.341, 9.331, 20.275], [10.752, 4.148, 18.197], [2.083, 7.917, 20.756], [2.083, 6.479, 22.288], [9.085, 7.919, 20.756], [1.26, 8.982, 14.895], [8.137, 3.191, 16.311], [1.452, 4.907, 12.762], [3.995, 4.94, 14.042], [2.032, 8.129, 18.624], [10.834, 10.579, 21.862], [3.838, 9.542, 17.927], [10.665, 8.255, 16.514], [1.582, 6.91, 14.843], [3.836, 6.803, 20.474], [7.336, 10.582, 21.86], [10.836, 9.332, 20.274], [9.044, 2.972, 18.72], [7.557, 9.695, 18.106], [3.333, 3.26, 16.49], [2.083, 2.67, 20.765], [9.086, 2.672, 20.763], [3.833, 10.579, 21.86], [9.089, 4.037, 22.24], [3.963, 0.792, 16.609], [10.818, 5.618, 16.802], [3.833, 5.331, 21.865], [7.338, 1.553, 20.471], [5.603, 5.408, 18.573], [5.586, 6.479, 22.291], [9.087, 9.286, 22.232], [3.962, 3.037, 14.447], [3.833, 9.331, 20.274], [2.614, 8.834, 16.405], [10.942, 2.514, 16.981], [0.618, 3.128, 13.359], [7.257, 3.58, 11.144], [2.248, 4.735, 10.136], [9.251, 8.314, 18.654], [5.072, 8.755, 16.139], [2.135, 0.305, 18.309], [5.662, 1.409, 17.056], [2.918, 6.324, 13.656], [2.15, 1.794, 17.096], [6.171, 7.252, 14.468], [7.124, 4.707, 14.025]]}, "run_times": ["melt and quench of 2 cells with the learned potential PET-MAD, 64 runs (156 atoms): 2,020 to 5,730 s each on 4 vCPUs (AMD EPYC, Intel Xeon).", "r²SCAN relaxation, 128 runs (156 atoms): 102 to 724 s each on 16 vCPUs (AMD EPYC, Intel Xeon).", "HSE06 single point, 4 runs (156 atoms): 364 to 575 s each on 16 vCPUs (AMD EPYC)."]}